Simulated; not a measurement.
{"formula": "Na3Sc2InS6", "space_group": "C2/m", "property": "electric field gradients and quadrupole couplings", "method": {"name": "r²SCAN", "program": "dft", "known_error": "In our tests on 74 crystals, 83 quadrupole couplings of various elements lay typically 10% from the measured ones, and within 25% four times in five, though small ones can be far off."}, "notes": ["The gradients are for atoms at rest. Vzz is the tensor's principal value of largest size. A coupling is the size of eQVzz/h, for the isotope's tabulated quadrupole moment Q (Stone, IAEA, INDC(NDS)-0833, 2021). A site's number counts its element's sites in the structure's order.", "Spin–orbit coupling is left out, which can move the gradients at and beside In. In our tests it moved some heavy elements' by next to nothing, and Bi's in Bi₂Se₃ by over half.", "The remaining notes are on the crystal's structure and ground state.", "The gap in r²SCAN is typically 20 to 30% too narrow, by our tests."], "values": {"sites": {"Na1": {"Vzz_1e21_V_per_m2": -0.3, "asymmetry": 0.22, "isotope": "23Na", "quadrupole_coupling_size_MHz": 0.744, "highest_NQR_line_MHz": 0.375}, "Na2": {"Vzz_1e21_V_per_m2": -0.29, "asymmetry": 0.11, "isotope": "23Na", "quadrupole_coupling_size_MHz": 0.737, "highest_NQR_line_MHz": 0.369}, "Sc": {"Vzz_1e21_V_per_m2": 0.23, "asymmetry": 0.1, "isotope": "45Sc", "quadrupole_coupling_size_MHz": 1.22, "highest_NQR_line_MHz": 0.261}, "In": {"Vzz_1e21_V_per_m2": 0.34, "asymmetry": 0.18, "Vzz_axis": "at 50° to its shortest bond (to S)", "isotope": "115In", "quadrupole_coupling_size_MHz": 6.26, "highest_NQR_line_MHz": 1.04}, "S1": {"Vzz_1e21_V_per_m2": 3.95, "asymmetry": 0.03, "isotope": "33S", "quadrupole_coupling_size_MHz": 6.62, "highest_NQR_line_MHz": 3.31}, "S2": {"Vzz_1e21_V_per_m2": 4.0, "asymmetry": 0.04, "isotope": "33S", "quadrupole_coupling_size_MHz": 6.7, "highest_NQR_line_MHz": 3.35}}}, "structure": {"cell": {"a": 6.553, "b": 11.349, "c": 6.95, "beta": 108.32}, "sites": [["Na", "2a", 0, 0, 0], ["Na", "4g", 0, 0.3349, 0], ["Sc", "4h", 0, 0.1669, 0.5], ["In", "2d", 0, 0.5, 0.5], ["S", "4i", 0.2354, 0, 0.7189], ["S", "8j", 0.2418, 0.3313, 0.719]], "relaxed_in": "r²SCAN", "starting_structure": "a calculated one from the Alexandria database"}, "ground_state": {"method": "r²SCAN", "program": "dft", "energy_above_hull_meV_per_atom": 17, "magnetic_order": "none"}, "notes_on_the_results": {"notes": ["By Löwdin's projections, In's p orbital along the axis of Vzz holds 0.54 electrons, and the two across it 0.54 each on average. These counts move charge from anions to cations, so they compare only between sites with like neighbours, and to about 0.03 electron. In our tests an imbalance of under 0.2 electron followed the gradient poorly."]}, "run_times": {"this_property": ["r²SCAN single point with electric field gradients (12 atoms, 180 k-points): 39 s on 4 vCPUs (Intel Xeon).", "r²SCAN single point (12 atoms, 180 k-points): 34 s on 4 vCPUs (Intel Xeon).", "Together these used 4.9 vCPU-minutes."]}}